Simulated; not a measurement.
{"formula": "MnTiO3", "space_group": "R-3", "property": "the band gap in LAK, TASK, mTASK or HLE17, semilocal stand-ins for a hybrid", "method": {"name": "a meta-GGA made for gaps, starting from the crystal as relaxed in r²SCAN+U (U = 1.7 eV on Mn and 1.4 eV on Ti)", "program": "VASP 6.6.1", "settings": {"functional": "HLE17"}, "run_in": "HLE17", "in_general": "Each meta-GGA is self-consistent on the ground state's structure and magnetic order, without spin–orbit coupling. In our tests against measured gaps, mean errors for s–p semiconductors and wide-gap insulators were: TASK +0.1 and −0.5 eV, mTASK +0.4 and +0.5, LAK −0.2 and −2.4, HLE17 −0.3 and −1.7, and r²SCAN −0.6 and −2.5. All were low for oxides with empty d shells, and TASK averaged −0.7 in oxides and fluorides. VASP gives the levels, and our own scripts find the band edges. Any check in GPAW calls Libxc through a wrapper of our own for LAK and HLE17, and makes some of its PAW files afresh.", "caveats": ["HLE17's authors scaled its exchange and correlation empirically, partly to match semiconductors' measured band gaps, and this crystal may have been among those used."]}, "values": {"band_gap_in_HLE17_in_eV": 2.41, "excess_of_the_least_direct_gap_over_the_band_gap_in_HLE17_in_eV": 0.07}, "structure": {"cell": {"a": 5.143, "c": 14.29}, "sites": [["Mn", "6c", 0, 0, 0.1408], ["Ti", "6c", 0, 0, 0.3525], ["O", "18f", 0.015, 0.3775, 0.9227]], "relaxed_in": "r²SCAN+U (U = 1.7 eV on Mn and 1.4 eV on Ti)", "starting_structure": "a measured one from the Crystallography Open Database"}, "notes_on_the_results": {"notes": ["Band gap in HLE17, by VASP, on the structure and in the magnetic order that r²SCAN+U gave: 2.41 eV, indirect, from a point near k = (0.45, −0.07, 0.78) to the zone-boundary point k = (0, 0.5, 1). The least direct gap is 2.48 eV, at a point near k = (0.5, 0, 0.07). Here k is in the reciprocal axes of the conventional cell.", "Band gap in r²SCAN+U itself, by our DFT code in the ground state: 2.64 eV, indirect, from a point near k = (0.43, −0.03, 0.73) to a point near k = (0.09, 0.39, 0.54).", "Moments within atomic spheres in HLE17: Mn 4.25 μB (r²SCAN+U has 4.15)."]}, "run_times": {"this_calculation": ["VASP, HLE17 ground state and band-edge search, including its r²SCAN start (10 atoms, 98 k-points, spin-polarised): 17 min on 16 vCPUs (AMD EPYC)."]}}